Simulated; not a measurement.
{"formula": "Mg7Si2O8(OH)6", "space_group": "P6_3", "property": "band gap under pressure", "method": {"name": "r²SCAN, from cells of slightly less and more volume with the shape and atoms relaxed, at 0 K", "program": "dft", "known_error": "In our tests of r²SCAN on nine mostly stiff crystals without moments, the gap's dE/d ln V was on average 1.0 eV from the measured one and its dE/dP 7 meV per GPa, though a soft crystal's error per GPa can be many times that."}, "notes": ["The remaining notes are on the crystal's structure and ground state.", "The measured crystal that matches it was made under high pressure, and may be only metastable at normal pressure.", "The gap in r²SCAN is typically 20 to 30% too narrow, by our tests."], "structure": {"cell": {"a": 7.841, "c": 9.557}, "sites": [["Mg", "2b", "1/3", "2/3", 0], ["Mg", "6c", 0.0207, 0.2442, 0.9896], ["Mg", "6c", 0.0833, 0.4555, 0.7174], ["H", "6c", 0.0271, 0.6772, 0.8651], ["H", "6c", 0.1665, 0.4567, 0.1963], ["Si", "2a", 0, 0, 0.2004], ["Si", "2b", "1/3", "2/3", 0.4284], ["O", "2a", 0, 0, 0.37], ["O", "2b", "1/3", "2/3", 0.6023], ["O", "6c", 0.0277, 0.2011, 0.6256], ["O", "6c", 0.0984, 0.476, 0.118], ["O", "6c", 0.16, 0.708, 0.3696], ["O", "6c", 0.1684, 0.7309, 0.8625]], "relaxed_in": "r²SCAN", "starting_structure": "a measured one from the Crystallography Open Database"}, "values": {"gap_slope_with_pressure_meV_per_GPa": 89.2, "gap_slope_with_log_volume_eV": -9.37, "least_direct_gap_slope_with_log_volume_eV": -10.0, "hydrostatic_bulk_modulus_GPa": 105}, "ground_state": {"method": "r²SCAN", "program": "dft", "energy_above_hull_meV_per_atom": 0, "band_gap_eV": 5.66, "magnetic_order": "none"}, "notes_on_the_results": {"notes": ["With 2% less and more volume (steps of 0.02 in ln V), and the shape and atoms relaxed, the pressure changes by +2.22 and −1.98 GPa, which is a bulk modulus of 105 GPa. Each 1% of volume changes a by 0.37% and c by 0.27%.", "The r²SCAN gap changes by +189 meV when squeezed and by −186 meV when stretched, so dE/d ln V is −9.37 eV and dE/dP is 89.2 meV per GPa.", "The least direct gap changes by +203 meV when squeezed and by −199 meV when stretched, so its dE/d ln V is −10.04 eV and its dE/dP is 95.6 meV per GPa."]}, "run_times": {"this_property": ["r²SCAN relaxation in a fixed cell, 5 runs (58 atoms, 100 k-points): from 24 s (2 steps) to 50 s (5 steps) on 16 vCPUs (AMD EPYC), summing to 3.3 min.", "r²SCAN single point with band energies, 3 runs (58 atoms, 3×3×3 k-mesh, bands at 29 k-points): 20 to 26 s each on 16 vCPUs (AMD EPYC), summing to 68 s.", "Together these used 71 vCPU-minutes."]}}